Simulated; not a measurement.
{"formula": "VAu4", "space_group": "I4/m", "property": "relaxed structure and formation energy", "method": {"name": "r²SCAN", "program": "our DFT code", "known_error": "On magnetic metals in our tests, it missed measured formation enthalpies by 0.08 eV per atom and volumes by 2% on average."}, "notes": ["A learned potential took the relaxation's first steps, and DFT finished it. No distortion of lower symmetry was looked for, except any that an order of spins or orbitals brings, so the crystal may be unstable against one.", "The values with spin–orbit coupling rest on a further run, with no atom moved and the spins started along c. All the others leave it out. In our tests on six compounds, our DFT code and VASP differed by 0.01 eV per atom on average in the coupling's effect on the formation energy.", "The hull is built from a list of measured and predicted phases of these elements, in the same method. Most of those were relaxed by a learned potential and then loosely by DFT, which in a few left the potential's cell as it was.", "In our tests the cohesive energies of 22 transition metals missed by 0.4 eV per atom on average, and a compound carries its elements' errors in proportion.", "The states at the Fermi level are averaged over about 0.1 eV.", "The formation energy is relative to bcc V and fcc Au.", "Our list of phases has no other structure of this formula, so none was compared.", "r²SCAN can give a metal moments that are too large, or that the real one lacks, and can choose the wrong order."], "caution": "Some of these results are doubtful; see the notes after them.", "structure": {"cell": {"a": 6.528, "c": 3.997}, "sites": [["V", "2a", 0, 0, 0], ["Au", "8h", 0.2052, 0.3971, 0]], "relaxed_in": "r²SCAN", "before_relaxation": {"source": "a calculated one from the Materials Project", "space_group": "I4/m", "cell": {"a": 6.491, "c": 4.03}, "sites": [["V", "2a", 0, 0, 0], ["Au", "8h", 0.2047, 0.3966, 0]]}}, "values": {"formation_energy_eV_per_atom": -0.09, "energy_above_hull_meV_per_atom": 17, "cohesive_energy_eV_per_atom": 3.76, "band_gap_eV": 0.0, "states_at_fermi_level_per_eV_per_atom": 0.41, "unenhanced_sommerfeld_coefficient_mJ_per_K2_per_mol_of_atoms": 0.98, "density_g_per_cm3": 16.35, "volume_Å3_per_atom": 17.03, "magnetic_order": "antiferromagnetic", "kind_of_order_is_decided_in_this_method": true, "net_moment_μB_per_formula_unit": 0.0, "formation_energy_with_spin_orbit_eV_per_atom": -0.105, "band_gap_with_spin_orbit_eV": 0.0, "states_at_fermi_level_with_spin_orbit_per_eV_per_atom": 0.44, "dimensions_of_bonding": 3, "is_polar": false, "nearest_neighbours_Å": {"Au–Au": 2.83, "V–Au": 2.85}, "neighbours": {"V": "12 Au (8 at 2.85 and 4 at 2.92 Å) [cuboctahedron]", "Au": "9 Au at 2.83 to 3.00 Å and 3 V (2 at 2.85 and 1 at 2.92 Å) [cuboctahedron]"}, "shortest_distances_of_other_pairs_Å": {"V–V": 4.0}, "lowest_mixture_of_other_formulas": [{"formula": "VAu3", "space_group": "P4/mmm", "share_of_atoms": 0.8, "formation_energy_eV_per_atom": -0.134, "structure_is_from": "Alexandria"}, {"formula": "Au", "share_of_atoms": 0.2}], "energy_above_that_mixture_meV_per_atom": 17}, "measured": ["The measured magnetic order is ferromagnetic, from the magnetisation, on a single crystal, at low temperature (quoted by He et al., arXiv:2210.14069, 2022).", "The measured Curie temperature is 57 K (quoted by He et al., arXiv:2210.14069, 2022).", "A real order can be non-collinear, or repeat over a longer distance than any of the few arrangements that are calculated.", "Measured: saturation moment per atom 0.2013 μB (pulsed-field magnetization).", "Measured: saturation moment per atom 0.2 μB (0 K, approximate value, ordered alloy)."], "notes_on_the_results": {"notes": ["The relaxed crystal is itself among the listed phases, one from the Materials Project, and the Materials Project or the COD lists a sample in its space group.", "In its magnetic order, a distortion strains the crystal by up to 0.4%, which is averaged out in the structure that is given."]}, "run_times": {"relaxation_and_ground_state": ["Our DFT code, r²SCAN single point, 7 runs: from 14 s (5 atoms, 108 k-points, spin-polarised) to 1.9 min (10 atoms, 250 k-points, spin-polarised, light settings) on 4 vCPUs (Intel Xeon), summing to 6.5 min.", "Our DFT code, r²SCAN single point, 6 runs (spin-polarised): from 36 s (20 atoms, 5×5×5 k-mesh, light settings) to 2.1 min (10 atoms, 630 k-points) on 16 vCPUs, summing to 7.1 min.", "Our DFT code, r²SCAN relaxation, 2 runs (spin-polarised): 75 s (5 atoms, 500 k-points, 6 steps) and 5.4 min (10 atoms, 280 k-points, 7 steps) on 16 vCPUs.", "Our DFT code, r²SCAN single point with band energies (10 atoms, 630 k-points, bands at 754 k-points, spin-polarised): 3.1 min on 16 vCPUs (Intel Xeon).", "Our DFT code, r²SCAN single point with density of states (10 atoms, 140 k-points, 1,120-point k-mesh for the density of states, spin-polarised): 67 s on 16 vCPUs (AMD EPYC).", "Our DFT code, r²SCAN+SOC single point with density of states (10 atoms, 140 k-points, 1,120-point k-mesh for the density of states): 14 min on 16 vCPUs (Intel Xeon).", "Together these used 8.9 vCPU-hours."]}}